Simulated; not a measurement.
{"title": "Bi in place of P, by its depth in GaP(110)", "sort": "surface segregation", "process": "epitaxy on GaP from the vapour, or its doping, pretreatment or contamination", "equation": "Bi (deep) + P (shallow) → Bi (shallow) + P (deep)", "surface": "GaP(110): unreconstructed, and the face of cleavage rather than the usual one of growth. It is clean.", "series": [{"series": "surface segregation, as the dopant changes (its sublattice: anion sites; crystal: GaP; face: (110); cover: none)", "what_changes": "the dopant", "here": "Bi"}, {"series": "surface segregation, as the crystal changes (dopant: Bi; its sublattice: anion sites; face: (110); cover: none)", "what_changes": "the crystal", "here": "GaP"}], "method": {"slab": "The slab has 9 atomic layers, and was built at the bulk's r²SCAN+rVV10 lattice constants. Its lowest layer is held, as is the underside's ending of H. The top's reconstruction and cover were chosen, and weren't tested against others. The dopant was relaxed from the lattice's sites. No other form, such as an interstitial, was searched for. For this record DFT relaxed all but the 24 held atoms of the slab's 120 (BiGa₅₄P₅₃H₁₂), in a periodic cell of 11.53 by 10.87 Å at 90° (1.25 nm²) that is 30 Å high.", "dft": "Plane-wave PAW DFT in our DFT code, with a cutoff of 510 eV (around which the plane waves fade out), a 2×2 mesh of k-points shifted from Γ by 0.5 and 0.5 of a step, Gaussian smearing of 0.02 eV and a dipole correction. Structures were converged on r²SCAN+rVV10's own forces, to 0.03 eV/Å unless a doubt says otherwise, by our optimiser, in which a learned potential only chooses the next point. Each energy is then a single point with a search for lower electronic states, magnetic ones included. The values in HSE06-D3(BJ), rev-vdW-DF2, RPBE and ωB97M-V are such single points on r²SCAN+rVV10's structures, and not those methods' own minima or saddles. RPBE has no dispersion term, so can put a state that dispersion binds, as it does a large adsorbed molecule, far too high.", "search": "Each slab was relaxed by DFT from the built lattice, with no search for rebuilt forms, so a lower form may exist."}, "known_errors": ["This sort of step missed our check against measurements. Against 6 measured segregation enthalpies on Si(001) and Ge(001), r²SCAN+rVV10 was off by 0.29 eV on average (53% of their mean size), and too low in 4. On the same structures the error was 0.30 eV (53%) in HSE06-D3(BJ), 0.26 eV (47%) in rev-vdW-DF2, 0.28 eV (51%) in RPBE. Of 9 differences over 0.3 eV between those cases, r²SCAN+rVV10 had the right sign in 8, and was off by 0.39 eV (72%) on average. The references are all one laboratory's, from growth that may not have reached equilibrium, and no compound was checked.", "On our structures, mostly of non-metals, VASP's single points repeated 133 of r²SCAN+rVV10's barriers to 0.008 eV on average (1% of their mean size), and 159 reaction energies to 0.012 eV (1%). A finer k-mesh moved such values by under 0.01 eV on average (under 1%), and by 0.17 eV at most.", "Segregation energies can depend more on the k-mesh than that average, where the dopant gives a carrier. A dopant can also give its carrier to the surface's own states, and its energy then needn't have levelled off by the deep reference's layer.", "Energies are electronic ones, extrapolated to no smearing, with no zero-point, thermal or entropy terms and no spin–orbit coupling. They hold for this slab and coverage, and the slab's size wasn't varied for this case."], "values": [{"quantity": "segregation energy to the top atomic layer", "definition": "The neutral slab's energy with the Bi atom there, less that with it in the sixth atomic layer, so it's negative where the shallower site is favoured. There is one Bi atom to 125 Å² of the face, so neither state is the dilute bulk's.", "eV": {"r²SCAN+rVV10": -1.36, "HSE06-D3(BJ)": -1.24, "rev-vdW-DF2": -1.41, "RPBE": -1.48, "ωB97M-V": -1.27}, "agreement": "The slab's 4 methods with dispersion agree on the sign, and span 0.17 eV, or 12% of r²SCAN+rVV10's value. RPBE, without dispersion, has the same sign as r²SCAN+rVV10."}, {"quantity": "segregation energy to the second atomic layer", "definition": "As for the value before, at this site.", "eV": {"r²SCAN+rVV10": -0.22, "HSE06-D3(BJ)": -0.16, "rev-vdW-DF2": -0.27, "RPBE": -0.27, "ωB97M-V": -0.17}, "agreement": "The slab's 4 methods with dispersion agree on the sign, and span 0.11 eV, or 50% of r²SCAN+rVV10's value. RPBE, without dispersion, has the same sign as r²SCAN+rVV10."}, {"quantity": "segregation energy to the third atomic layer", "definition": "As for the value before, at this site.", "eV": {"r²SCAN+rVV10": -0.18, "HSE06-D3(BJ)": -0.17, "rev-vdW-DF2": -0.19, "RPBE": -0.22, "ωB97M-V": -0.18}, "agreement": "The slab's 4 methods with dispersion agree on the sign, and span 0.02 eV, or 11% of r²SCAN+rVV10's value. RPBE, without dispersion, has the same sign as r²SCAN+rVV10."}, {"quantity": "segregation energy to the fourth atomic layer", "definition": "As for the value before, at this site.", "eV": {"r²SCAN+rVV10": -0.05, "HSE06-D3(BJ)": -0.05, "rev-vdW-DF2": -0.05, "RPBE": -0.04, "ωB97M-V": -0.03}, "agreement": "The slab's 4 methods with dispersion agree on the sign, and span 0.02 eV. RPBE, without dispersion, has the same sign as r²SCAN+rVV10."}], "states": {"about": "All of these are r²SCAN+rVV10's, unless a key names another method. An atom's number is its place in the cell, and a bonded neighbour is any atom within about 1.3 times the sum of the covalent radii, which at a saddle can be a mere contact. A slab's gap and edges are those of the whole thin slab at its k-points, surface states and underside included, so they aren't the material's own. Those points omit Γ, so they can overstate even the slab's gap, and serve only to compare states. The dipole is the whole cell's, and is positive where its positive end is on top.", "each": [{"state": "Bi in the top atomic layer", "formula": "BiGa₅₄P₅₃H₁₂", "forms_relaxed_by_dft": 1, "bonded_neighbours_Å": {"Bi2": "Ga5 2.64, Ga4 2.64, Ga14 2.78"}, "bader_charges_e": {"Bi2": -0.15}, "gap_eV": {"r²SCAN+rVV10": 1.76, "HSE06-D3(BJ)": 2.21}, "band_edges_from_the_vacuum_eV": {"r²SCAN+rVV10": {"highest_filled": -5.56, "lowest_empty": -3.8}, "HSE06-D3(BJ)": {"highest_filled": -5.78, "lowest_empty": -3.58}}, "dipole_e_Å": -0.17, "positions_Å": "Bi2 3.84 1.05 23.39; Ga4 1.81 2.37 22.33; Ga5 5.88 2.37 22.33; Ga14 3.84 -0.06 20.84"}, {"state": "Bi in the second atomic layer", "formula": "BiGa₅₄P₅₃H₁₂", "forms_relaxed_by_dft": 1, "bonded_neighbours_Å": {"Bi17": "Ga5 2.61, Ga21 2.62, Ga20 2.62, Ga29 2.66"}, "bader_charges_e": {"Bi17": -0.36}, "gap_eV": {"r²SCAN+rVV10": 1.64, "HSE06-D3(BJ)": 2.07}, "band_edges_from_the_vacuum_eV": {"r²SCAN+rVV10": {"highest_filled": -5.58, "lowest_empty": -3.94}, "HSE06-D3(BJ)": {"highest_filled": -5.78, "lowest_empty": -3.72}}, "dipole_e_Å": -0.23, "positions_Å": "Ga5 5.77 1.96 22.57; Bi17 5.77 4.00 20.94; Ga20 3.67 5.56 20.89; Ga21 7.87 5.56 20.89; Ga29 5.77 2.55 18.71"}, {"state": "Bi in the third atomic layer", "formula": "BiGa₅₄P₅₃H₁₂", "forms_relaxed_by_dft": 1, "bonded_neighbours_Å": {"Bi26": "Ga29 2.61, Ga28 2.61, Ga38 2.61, Ga14 2.65"}, "bader_charges_e": {"Bi26": -0.41}, "gap_eV": {"r²SCAN+rVV10": 1.62, "HSE06-D3(BJ)": 2.05}, "band_edges_from_the_vacuum_eV": {"r²SCAN+rVV10": {"highest_filled": -5.58, "lowest_empty": -3.96}, "HSE06-D3(BJ)": {"highest_filled": -5.79, "lowest_empty": -3.73}}, "dipole_e_Å": -0.26, "positions_Å": "Ga14 3.84 -0.19 21.16; Bi26 3.84 1.23 18.92; Ga28 1.75 2.78 18.82; Ga29 5.94 2.78 18.82; Ga38 3.84 -0.20 16.73"}, {"state": "Bi in the fourth atomic layer", "formula": "BiGa₅₄P₅₃H₁₂", "forms_relaxed_by_dft": 1, "bonded_neighbours_Å": {"Bi41": "Ga44 2.60, Ga45 2.60, Ga29 2.60, Ga53 2.60"}, "bader_charges_e": {"Bi41": -0.39}, "gap_eV": {"r²SCAN+rVV10": 1.63, "HSE06-D3(BJ)": 2.06}, "band_edges_from_the_vacuum_eV": {"r²SCAN+rVV10": {"highest_filled": -5.59, "lowest_empty": -3.96}, "HSE06-D3(BJ)": {"highest_filled": -5.79, "lowest_empty": -3.73}}, "dipole_e_Å": -0.26, "positions_Å": "Ga29 5.77 2.50 19.05; Bi41 5.77 4.00 16.93; Ga44 3.66 5.52 16.93; Ga45 7.87 5.52 16.93; Ga53 5.77 2.50 14.80"}, {"state": "Bi in the sixth atomic layer", "formula": "BiGa₅₄P₅₃H₁₂", "forms_relaxed_by_dft": 1, "bonded_neighbours_Å": {"Bi65": "Ga69 2.59, Ga68 2.59, Ga77 2.60, Ga53 2.60"}, "bader_charges_e": {"Bi65": -0.4}, "gap_eV": {"r²SCAN+rVV10": 1.64, "HSE06-D3(BJ)": 2.07}, "band_edges_from_the_vacuum_eV": {"r²SCAN+rVV10": {"highest_filled": -5.6, "lowest_empty": -3.96}, "HSE06-D3(BJ)": {"highest_filled": -5.8, "lowest_empty": -3.73}}, "dipole_e_Å": -0.26, "positions_Å": "Ga53 5.77 2.50 15.22; Bi65 5.77 4.00 13.10; Ga68 3.66 5.52 13.07; Ga69 7.87 5.52 13.07; Ga77 5.77 2.51 10.98"}]}, "run_times": ["r²SCAN+rVV10 relaxation in our DFT code, with the learned potential PET-MAD choosing the steps, 5 runs (120 atoms): 137 to 304 s each on 16 vCPUs (AMD EPYC, Intel Xeon).", "r²SCAN+rVV10 single point in our DFT code, with a search for lower electronic states, 5 runs (120 atoms): 171 to 353 s each on 16 vCPUs (AMD EPYC, AMD EPYC 9755).", "rev-vdW-DF2 single point in our DFT code, with a search for lower electronic states, 5 runs (120 atoms): 89 to 224 s each on 16 vCPUs (AMD EPYC, AMD EPYC 9755, Intel Xeon).", "RPBE single point in our DFT code, with a search for lower electronic states, 5 runs (120 atoms): 94 to 192 s each on 16 vCPUs (AMD EPYC, AMD EPYC 9755, Intel Xeon).", "HSE06-D3(BJ) single point in our DFT code, with a search for lower electronic states, 5 runs (120 atoms): 1,090 to 2,357 s each on 16 vCPUs (AMD EPYC 9755, Intel Xeon, Intel Xeon 6975P-C).", "a run of our DFT code that needed more memory, 5 runs (120 atoms): 1,169 to 1,740 s each on 16 vCPUs (AMD EPYC, Intel Xeon, Intel Xeon 6975P-C).", "ωB97M-V single point in our DFT code, with a search for lower electronic states, 5 runs (120 atoms): 62 to 80 s each on one H100."]}